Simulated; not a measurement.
{"property": "core-level binding energies and their shifts (XPS)", "surface": "bare β-Si₃N₄(10-10)", "species": "HF (hydrogen fluoride), after a reaction on the surface. It is split into F (bonded to the surface's Si) and H (bonded to the surface's N). Within the adsorbate 1 F–H bond opened.", "structure_from": "r²SCAN+rVV10 in our DFT code relaxed it, after a search with a learned potential. That search was for the whole adsorbate and met this product on the way, so other products may lie lower, and the barrier to it wasn't calculated. In that functional it lies at -4.78 eV from the clean slab and the free adsorbate.", "series": ["Core levels of the products of the adsorption of the hydrides of C, N, O and F on bare β-Si₃N₄(10-10), changing the element", "Core levels of the products of the adsorption of the hydrogen halides on bare β-Si₃N₄(10-10), changing the halogen"], "slab": "The slab was cut from the bulk crystal, with six planes of Si. Its lowest layers are held at the bulk's places, and their cut bonds are capped with H. Its top was annealed with the learned potential PET-MAD-S 1.6, and r²SCAN+rVV10 then chose among several forms. Here its cell has 36 Si, 48 N, 13 H and F in all, on 1.32 nm², which makes 0.76 of the added species per nm². This is the cleaved face, on which half of the threefold Si atoms have sunk towards a fourth N. It has states in the gap.", "definition": "A binding energy is the energy that takes one electron out of that atom's core shell, with the other electrons relaxed and the nuclei held, as in the main line of an X-ray photoelectron spectrum (XPS). It counts from the clean face's vacuum level, with the substrate's own lines held where they are on the clean face, as spectra are aligned in practice. A measured spectrum counts from the sample's Fermi level, and so lies several eV lower, so it's the distances between the lines here, the substrate's included, that compare with one. A shift is this line less the other, so that a positive one is a higher binding energy. Its initial-state part is the change in the depth of the shell's Kohn–Sham level without a hole, and its final-state part is the rest, which is negative where the hole is better screened. Satellites, multiplets and vibrations are left out.", "method": "Plane-wave PAW DFT in VASP 6.6.1, in r²SCAN, HSE06 and PBEsol, all on that one structure, with a cutoff of 450 eV, real-space projectors, Gaussian smearing of 0.05 eV, the Γ point, and the Coulomb kernel cut off across the vacuum. The PAW files are Si_GW, N_GW, H and F. Each energy is the difference of two self-consistent total energies, with and without the hole (ΔSCF). The hole is spherical and has no spin, and the rest of the core is frozen. The runs have no spin. The electron leaves the slab. Our own classical correction turns the thin slab, with a hole in every cell, into a thick solid with one hole. It treats the hole as a charge in a layered dielectric (after Komsa and Pasquarello, Phys. Rev. Lett. 110, 095505, 2013), whose permittivity is the slab's own answer to a field in r²SCAN. With a hole the bands' fillings are held, with few or no empty bands, so VASP's warnings of too few bands and of their order are expected. The energy is minimised until a step gains under 3 meV, or for at most 16 steps (twice, if those still gain over 30), in PBEsol from the ground state's orbitals, and then in each other functional from the last one's. That aims at the state which grows out of the ground state, though where the hole pulls an empty level down, electrons can drift into it. Charges are Bader's, from critic2, and count the hole's own. They're only a rough guide to a shift, since a hole makes its atom's basin swell, and the border between two atoms of one element moves easily. So a species' gain of Bader electrons overstates what the hole draws from the slab, most of all where its atom is bonded to the surface. A bond here is a distance within about 0.4 Å of the sum of two covalent radii.", "scale": "The calculation gives only differences, so each functional is made to match one measured line of each element, which no shift depends on: F 1s at 694.31 eV in HF gas (as given by Beach, 1985); Si 2p3/2 at 107.1 eV in SiH4 gas (our estimate from the 107.3 eV that Ozaki et al., 2016 give for Si 2p, which we take for the doublet's centre); N 1s at 405.52 eV in NH3 gas (as given by Jana and Herbert, 2023).", "known_errors": "Our lab check was on OH, water and small molecules on oxides, half of them on TiO₂. r²SCAN missed 14 measured shifts between two lines of one element in one sample by 0.30 eV on average, or 11% of their mean size (HSE06 by 0.31 eV and PBEsol by 0.29 eV), and by 1.1 at most, and had the right sign in 14 of the 14 of 0.2 eV or more. It missed 4 distances between lines of unlike elements by 0.34 eV on average, or 0.16% (HSE06 by 0.26 eV and PBEsol by 0.53 eV), and by 0.5 at most. That met our own marks. It had no case like this one, with such a species on this sort of substrate, so these values' errors may be larger. On the molecules by which we chose the PAW files, r²SCAN's shifts differed on average from those of all-electron PySCF, whose whole core relaxes, by 0.03 eV for F (3%; 8 molecules; 0.01 eV in the final-state part alone), 0.18 eV for Si (7%; 6 molecules; 0.11 eV in the final-state part alone) and 0.04 eV for N (1%; 8 molecules; 0.02 eV in the final-state part alone). In tests on a few insulators and semiconductors, a line moved by 0.03 eV on average and 0.16 at most with the holes twice as far apart, at the same coverage (21 holes, in PBEsol); by 0.03 eV on average and 0.10 at most with a thicker slab (9 holes, in PBEsol); by 0.01 eV on average and 0.08 at most with a finer k-mesh (15 holes, in PBEsol); by 0.03 eV on average and 0.13 at most with a cutoff of 600 eV and exact projectors (9 holes, in r²SCAN). Between our thin slabs of one compound, the distance of the substrate's own lines from each other varies by up to about 0.4 eV (0.7 in SrTiO₃). No shift of a surface species from a free molecule was checked against measurements, and such a one also has the error of the face's vacuum level. The lines are for this coverage, and include the field of the species in the other cells. In three PBEsol tests outside metals, a quarter of the coverage moved a line by 0.14 to 0.37 eV, or 14 to 27% of the species' change to the vacuum level. A line also depends on its structure: bonds 0.02 Å shorter moved one molecule's Hf 4f by 0.22 eV.", "substrate": {"about": "Its own lines are of a hole on one atom near the clean slab's middle, which is only 2 Å under its outermost atoms, moved by their initial-state shifts to the mean of that element's atoms there.", "binding_energy_eV": {"Si 2p3/2": {"r²SCAN": 107.39, "HSE06": 107.44, "PBEsol": 107.27}, "N 1s": {"r²SCAN": 403.51, "HSE06": 403.59, "PBEsol": 403.66}}, "standard_deviation_of_those_atoms'_levels_in_r²SCAN_eV": {"Si": 0.34, "N": 0.62}, "electronic_permittivity_in_the_slab's_middle_in_r²SCAN": 4.0, "change_of_the_vacuum_level_from_the_clean_face's_in_r²SCAN_eV": -0.08}, "lines": [{"line": "F 1s", "atom": "F1", "which_is": "F, bonded to Si of the surface", "atoms_like_it_with_itself": 1, "bond_lengths_ang": {"surface Si": [1.58]}, "height_over_the_clean_face's_outermost_heavy_atom_ang": 2.0, "binding_energy_eV": {"r²SCAN": 692.13, "HSE06": 692.08, "PBEsol": 692.09}, "shifts": [{"from": "free HF's F bonded to H", "eV": {"r²SCAN": -2.18, "HSE06": -2.23, "PBEsol": -2.21}, "initial-state_part_in_r²SCAN_eV": 0.57, "final-state_part_in_r²SCAN_eV": -2.75}], "in_r²SCAN": {"bader_charge_without_and_with_the_hole_e": [-0.85, -0.02], "species'_gain_of_bader_electrons_with_the_hole": 0.17, "correction_for_the_hole's_images_already_included_eV": 2.18}}, {"line": "Si 2p3/2", "atom": "Si2", "which_is": "surface Si bonded to 3 N, and to F of the species", "atoms_like_it_with_itself": 1, "bond_lengths_ang": {"N": [1.69, 1.71, 1.75], "species F": [1.58]}, "height_over_the_clean_face's_outermost_heavy_atom_ang": 0.4, "binding_energy_eV": {"r²SCAN": 108.24, "HSE06": 108.3, "PBEsol": 108.07}, "shifts": [{"from": "the substrate's own line", "eV": {"r²SCAN": 0.85, "HSE06": 0.87, "PBEsol": 0.8}, "initial-state_part_in_r²SCAN_eV": 0.4, "final-state_part_in_r²SCAN_eV": 0.45}], "in_r²SCAN": {"bader_charge_without_and_with_the_hole_e": [3.14, 3.23], "correction_for_the_hole's_images_already_included_eV": 1.95}}, {"line": "N 1s", "atom": "N3", "which_is": "surface N bonded to H and 2 Si", "atoms_like_it_with_itself": 1, "bond_lengths_ang": {"H": [1.02], "Si": [1.69, 1.7]}, "height_over_the_clean_face's_outermost_heavy_atom_ang": -0.1, "binding_energy_eV": {"r²SCAN": 403.4, "HSE06": 403.45, "PBEsol": 403.5}, "shifts": [{"from": "the substrate's own line", "eV": {"r²SCAN": -0.11, "HSE06": -0.14, "PBEsol": -0.16}, "initial-state_part_in_r²SCAN_eV": -0.6, "final-state_part_in_r²SCAN_eV": 0.49}], "in_r²SCAN": {"bader_charge_without_and_with_the_hole_e": [-1.98, -1.58], "correction_for_the_hole's_images_already_included_eV": 1.88}}], "agreement_of_the_functionals": {"shifts_whose_sign_they_agree_on": 3, "shifts_whose_sign_they_disagree_on": 0, "their_mean_span": "0.05 eV, or 5% of the shifts' mean size"}, "clean_face's_top_atoms'_binding_energies_in_r²SCAN_eV": ["N bonded to 2 Si, 0.0 Å deep: 400.91", "Si bonded to 3 N, 0.1 Å deep: 108.28", "N bonded to 3 Si, 0.4 Å deep: 403.96", "Si bonded to 4 N, 0.7 Å deep: 106.92", "Si bonded to 4 N, 0.6 Å deep: 108.38", "N bonded to 4 Si, 1.9 Å deep: 404.13"], "structure": {"about": "In Å, with z along the outward normal. The atoms with lines are numbered, and the rest of the species and the slab's nearest atoms follow.", "cell_ang": [[11.558, 0.0, 0.0], [-1.572, 11.451, 0.0], [0.0, 0.0, 19.0]], "atoms": ["F1 0.00 0.00 0.00", "Si2 0.05 0.14 -1.57", "N3 3.58 1.92 -2.06", "H 4.03 1.41 -1.30", "Si 4.54 3.11 -2.75", "N -0.94 -1.00 -2.33", "Si 2.65 0.92 -3.07", "N -0.43 1.71 -2.05", "N 1.72 -0.15 -2.02", "N 4.40 2.93 -4.46", "N 6.20 2.78 -2.31", "N -5.87 0.06 -1.99", "N 1.46 3.79 -2.02", "N 1.52 1.77 -4.03", "N 3.60 -0.23 -3.99", "N 4.10 4.79 -2.50", "Si 2.28 -1.70 -2.22", "Si -1.97 2.16 -2.49", "Si -2.63 -0.76 -2.71", "Si -0.52 -2.65 -2.69", "Si 0.58 2.82 -2.97", "Si -6.64 -0.92 -3.03", "Si -4.84 1.11 -2.71", "Si 2.33 4.95 -2.73", "N -3.10 0.94 -2.46", "N 1.22 -2.93 -2.36"]}, "run_times": ["the ground state of a slab in VASP, in PBEsol and then r²SCAN and then HSE06, with its answer to a field (98 atoms): 475 s on 16 vCPUs (Intel Xeon).", "a core hole of a slab in VASP, in PBEsol and then r²SCAN and then HSE06, 3 runs (98 atoms): 252 to 401 s each on 16 vCPUs (AMD EPYC, Intel Xeon)."]}